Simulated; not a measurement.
{"material": "amorphous SiO₂/largely crystalline HfO₂ with an oxide layer of 75% Pa and 25% Nb", "family": "dipole layers between amorphous silica and largely crystalline hafnia", "design": {"dopant": "Nb", "codopant": "Pa", "share": 75}, "added_cations_1e14_per_cm2": {"Nb": 1.81, "Pa": 5.44}, "method": "Learned potentials made this structure. NEP89 quenched the two films, and PET-MAD relaxed them, and then, with every mass set to 25 u, melted the middle of the stack at 5000 K, held it at 3200 K for 4.5 ps, cooled it to 1400 K in 9 ps and then to 100 K, and relaxed it. r²SCAN at 500 eV (PAW, Γ point, dipole correction) then relaxed it for up to 12 steps, towards 0.12 eV/Å. Atoms tagged 0 stayed where the potentials put them, and those tagged 2 moved as one body. The undoped stacks' and crystalline oxides' values were calculated beforehand in the DFT code, with the same PAW files. A threshold shift is the vacuum step of a blank, which is the same stack with a layer of HfO₂, less this stack's.", "check_against_measurements": "This method missed its check: for six elements, differences between mean shifts were 0.32 V off, where 0.25 was allowed and predicting no change gives 0.44. That supports a large change's direction, and not its size. The other quantities are unchecked. No measured shift was compared for Nb. No measured shift was compared for Pa.", "limits": "There is no silicon channel, gate metal or fixed charge, and the layer was put at the interface by hand. The potentials have no explicit long-range electrostatics. PET-MAD's energies favour large dipoles more than r²SCAN's do, so it probably exaggerates differences between layers. The slab's free faces can set its gap. The melt's height is fixed by an assumed volume for each oxide, which the added thickness mostly repeats.", "note": "This is one small glass. Its step scatters from glass to glass by 0.6 to 1.2 V, depending on the layer, so only the mean of many is a prediction. A state's shares are as the DFT code divides it among the atoms, and another division would give other shares.", "zero_of_the_shifts": "The blank only adds HfO₂ to HfO₂, which should shift nothing, yet its vacuum step lies 0.26 ± 0.05 V from that of the stack with no layer, for an unknown cause. So the zero of these shifts is unsure by about that much, and those from the blank were mostly more negative than the measured ones. This layer's mean shift is negative from the blank and positive from the stack with no layer, so the calculation doesn't show which way it moves a threshold.", "threshold_shift_of_all_cells_V": {"mean": -0.155, "standard_error": 0.06, "cells": 128, "mean_from_the_stack_with_no_layer": 0.11}, "r2SCAN": {"vacuum_step_hafnia_less_silica_eV": -1.098, "slab_gap_eV": 3.041, "highest_filled_state_shares": {"O": 0.95, "Si": 0.0, "Hf": 0.05, "Pa": 0.0, "Nb": 0.0}, "lowest_empty_state_shares": {"O": 0.14, "Si": 0.0, "Hf": 0.01, "Pa": 0.81, "Nb": 0.04}, "threshold_shift_V": -0.724, "largest_force_left_eV_per_angstrom": 0.053, "dopants": {"Nb": {"effective_coordination_number": 4.39, "oxygen_bond_angstrom": 1.909, "share_of_its_oxygens_on_Si": 0.5, "share_of_its_oxygens_on_Hf": 0.3}, "Pa": {"effective_coordination_number": 5.53, "oxygen_bond_angstrom": 2.19, "share_of_its_oxygens_on_Si": 0.33, "share_of_its_oxygens_on_Hf": 0.37}}, "Si_O_Si_bridges": 42, "oxygens_on_one_Si": 12, "O_O_bonds": 0}, "structure_from_the_learned_potentials": {"cell_angstrom": [10.5, 10.5, 30.0], "elements": "O O Si O O O O O O Si Si Si Si O O Si O Si O O O Si Si O O Si O O Si O O O O Si O Si Si O O Si O O O O O O O O Si O O O Si O O O O Si Si Si Si O Si Si O O O O O Si O O Hf O O Hf O Hf Hf O O O Hf Hf O O Hf O Hf O Hf O O O Hf O Hf O O O O O Hf O O O O O O O O O O O O O O O O Hf O O Hf Hf O O O Hf O O Hf Hf O O O Hf O O Hf Hf O Hf Hf Hf O O Pa O O Pa O O O Pa O O Nb O O O O O O Pa O O Nb Pa Pa O O O", "tags": "1100100101001000111011101110101010011110011010010110010101100001001110102121212121212111222222121111122122221112111121111112112222112222122121221111111111111111111111111111", "positions_angstrom": [[3.377, 6.37, 17.173], [4.202, 8.489, 9.989], [0.344, 5.976, 6.301], [9.718, 9.804, 5.489], [4.62, 2.751, 10.795], [4.152, 6.838, 7.988], [7.251, 0.693, 5.373], [8.44, 1.346, 10.648], [0.529, 8.757, 7.608], [8.315, 10.231, 10.677], [0.458, 9.596, 8.98], [3.5, 6.407, 6.56], [3.004, 5.527, 11.238], [6.832, 5.11, 6.851], [0.654, 3.058, 8.032], [5.507, 4.121, 6.719], [6.95, 10.085, 9.839], [7.24, 9.478, 13.611], [7.983, 5.816, 9.174], [6.113, 8.684, 7.993], [2.528, 1.92, 9.847], [5.185, 3.958, 9.865], [7.921, 5.155, 10.649], [4.323, 5.068, 6.104], [0.662, 7.19, 13.273], [2.275, 7.45, 13.29], [2.218, 6.718, 10.45], [5.189, 3.599, 8.227], [1.028, 2.031, 9.25], [5.562, 2.706, 5.847], [9.091, 4.055, 10.823], [8.28, 10.356, 7.577], [7.918, 9.627, 12.131], [6.818, 10.139, 8.26], [4.544, 0.043, 5.457], [3.067, 2.61, 11.238], [3.222, 2.08, 14.357], [0.388, 2.335, 14.775], [9.598, 9.498, 9.96], [5.759, 1.071, 6.01], [3.595, 9.379, 7.608], [3.109, 6.12, 12.766], [6.613, 4.22, 10.548], [9.48, 6.137, 7.23], [2.991, 1.936, 12.73], [8.721, 3.647, 7.581], [3.735, 7.748, 5.598], [1.686, 9.215, 9.903], [0.486, 8.895, 5.974], [0.306, 2.266, 10.668], [5.827, 8.736, 13.882], [1.92, 6.02, 6.778], [4.563, 8.34, 8.412], [9.205, 2.339, 12.815], [1.916, 9.595, 5.529], [2.321, 4.066, 11.359], [0.292, 7.362, 5.404], [2.723, 8.268, 10.639], [9.341, 2.532, 11.234], [8.717, 0.44, 6.105], [3.476, 9.358, 5.979], [0.119, 4.393, 5.822], [10.071, 3.192, 6.816], [9.597, 3.054, 14.181], [9.642, 1.796, 6.104], [0.574, 0.648, 8.604], [2.692, 8.612, 12.216], [8.113, 6.232, 11.823], [8.342, 7.862, 18.901], [8.234, 5.179, 7.718], [7.192, 0.452, 14.324], [5.866, 0.78, 7.607], [6.653, 5.861, 23.1], [4.903, 0.235, 19.056], [4.904, 6.974, 22.809], [6.576, 6.779, 19.247], [6.652, 4.488, 24.572], [4.93, 4.058, 20.541], [1.406, 3.197, 24.2], [6.673, 8.284, 20.726], [3.155, 4.488, 24.571], [6.684, 2.981, 20.75], [8.405, 8.448, 24.196], [3.238, 1.574, 19.224], [1.407, 9.703, 22.613], [8.386, 0.083, 18.879], [8.37, 4.134, 20.487], [10.038, 3.046, 20.763], [3.153, 5.861, 23.097], [3.154, 9.738, 24.572], [10.154, 0.614, 23.096], [10.154, 4.491, 24.573], [3.154, 2.047, 24.626], [6.654, 7.297, 24.625], [1.539, 9.413, 20.432], [1.406, 4.452, 22.616], [10.283, 6.833, 19.274], [10.093, 5.611, 20.926], [0.122, 9.604, 15.364], [2.744, 3.498, 15.046], [4.898, 7.887, 18.99], [8.402, 4.452, 22.617], [8.405, 3.197, 24.199], [10.196, 8.294, 20.662], [10.154, 2.049, 24.624], [3.153, 7.297, 24.622], [4.904, 1.726, 22.809], [10.154, 7.3, 24.624], [8.486, 5.372, 18.819], [6.664, 1.108, 17.041], [1.565, 7.849, 19.026], [8.403, 9.702, 22.612], [8.337, 2.697, 18.865], [10.218, 0.308, 20.823], [10.393, 8.794, 17.724], [3.116, 0.344, 20.972], [8.404, 6.977, 22.808], [3.183, 5.53, 20.978], [6.675, 5.549, 20.894], [6.619, 1.474, 19.22], [3.204, 8.273, 20.807], [5.004, 2.711, 18.919], [9.992, 1.571, 19.231], [6.654, 0.612, 23.099], [1.974, 10.456, 18.693], [2.938, 2.805, 17.406], [10.154, 9.74, 24.565], [1.405, 8.447, 24.196], [4.904, 9.699, 22.615], [1.406, 1.729, 22.809], [8.412, 9.35, 20.496], [1.364, 4.072, 20.522], [4.905, 4.45, 22.614], [6.655, 2.047, 24.625], [6.655, 9.738, 24.571], [4.905, 8.445, 24.198], [2.738, 7.963, 14.759], [8.404, 1.728, 22.808], [3.154, 0.612, 23.1], [3.193, 6.712, 19.311], [1.404, 6.977, 22.807], [4.91, 9.372, 20.51], [10.153, 5.863, 23.1], [4.905, 3.196, 24.198], [7.537, 5.686, 14.657], [4.853, 2.036, 14.683], [4.869, 7.814, 15.69], [9.327, 6.76, 16.232], [3.178, 3.018, 20.701], [9.166, 6.61, 13.722], [8.301, 2.905, 15.19], [6.508, 6.292, 17.204], [6.726, 0.312, 20.931], [1.749, 9.654, 16.404], [6.224, 3.667, 16.42], [0.14, 1.223, 17.23], [1.103, 2.701, 16.523], [4.32, 5.273, 10.311], [4.864, 5.301, 18.973], [6.751, 8.844, 16.568], [8.367, 8.575, 14.389], [10.476, 4.037, 16.896], [4.816, 5.812, 15.105], [8.704, 8.993, 16.758], [3.808, 9.304, 16.708], [1.292, 2.495, 19.168], [6.599, 1.878, 15.448], [8.1, 5.031, 16.583], [4.222, 4.514, 16.651], [9.892, 4.627, 14.007], [1.38, 5.397, 19.041], [2.518, 0.911, 15.258]]}, "structure_after_r2SCAN": {"cell_angstrom": [10.5, 10.5, 30.0], "elements": "O O Si O O O O O O Si Si Si Si O O Si O Si O O O Si Si O O Si O O Si O O O O Si O Si Si O O Si O O O O O O O O Si O O O Si O O O O Si Si Si Si O Si Si O O O O O Si O O Hf O O Hf O Hf Hf O O O Hf Hf O O Hf O Hf O Hf O O O Hf O Hf O O O O O Hf O O O O O O O O O O O O O O O O Hf O O Hf Hf O O O Hf O O Hf Hf O O O Hf O O Hf Hf O Hf Hf Hf O O Pa O O Pa O O O Pa O O Nb O O O O O O Pa O O Nb Pa Pa O O O", "tags": "1100100101001000111011101110101010011110011010010110010101100001001110102121212121212111222222121111122122221112111121111112112222112222122121221111111111111111111111111111", "positions_angstrom": [[3.938, 6.296, 17.051], [4.22, 8.506, 9.98], [0.344, 5.976, 6.301], [9.718, 9.804, 5.489], [4.762, 2.696, 10.723], [4.152, 6.838, 7.988], [7.251, 0.693, 5.373], [8.556, 1.318, 10.613], [0.529, 8.757, 7.608], [8.351, 10.212, 10.626], [0.458, 9.596, 8.98], [3.5, 6.407, 6.56], [3.187, 5.5, 11.235], [6.832, 5.11, 6.851], [0.654, 3.058, 8.032], [5.507, 4.121, 6.719], [6.951, 10.139, 9.838], [7.497, 9.328, 13.559], [7.991, 5.815, 9.166], [6.113, 8.684, 7.993], [2.638, 1.93, 9.753], [5.308, 3.931, 9.844], [8.029, 5.089, 10.604], [4.323, 5.068, 6.104], [0.971, 7.096, 13.33], [2.567, 7.414, 13.304], [2.322, 6.669, 10.487], [5.189, 3.599, 8.227], [1.112, 2.022, 9.213], [5.562, 2.706, 5.847], [9.228, 4.008, 10.714], [8.28, 10.356, 7.577], [8.013, 9.524, 12.04], [6.818, 10.139, 8.26], [4.544, 0.043, 5.457], [3.221, 2.561, 11.164], [3.647, 1.978, 14.218], [0.844, 2.2, 14.566], [9.592, 9.443, 9.897], [5.759, 1.071, 6.01], [3.595, 9.379, 7.608], [3.398, 6.108, 12.74], [6.751, 4.118, 10.523], [9.48, 6.137, 7.23], [3.258, 1.83, 12.632], [8.721, 3.647, 7.581], [3.735, 7.748, 5.598], [1.66, 9.157, 9.932], [0.486, 8.895, 5.974], [0.462, 2.233, 10.67], [6.083, 8.638, 13.923], [1.92, 6.02, 6.778], [4.563, 8.34, 8.412], [9.382, 2.314, 12.761], [1.916, 9.595, 5.529], [2.512, 4.029, 11.363], [0.292, 7.362, 5.404], [2.757, 8.248, 10.64], [9.477, 2.495, 11.176], [8.717, 0.44, 6.105], [3.476, 9.358, 5.979], [0.119, 4.393, 5.822], [10.071, 3.192, 6.816], [10.02, 2.932, 14.084], [9.642, 1.796, 6.104], [0.574, 0.648, 8.604], [2.826, 8.602, 12.215], [8.269, 6.154, 11.776], [8.935, 7.678, 18.686], [8.234, 5.179, 7.718], [7.588, 0.299, 14.263], [5.866, 0.78, 7.607], [7.263, 5.635, 22.909], [5.478, 0.061, 18.893], [5.514, 6.748, 22.618], [7.177, 6.579, 19.069], [7.262, 4.262, 24.381], [5.517, 3.862, 20.352], [2.016, 2.971, 24.009], [7.277, 8.069, 20.534], [3.765, 4.262, 24.38], [7.278, 2.779, 20.553], [9.014, 8.222, 24.005], [3.803, 1.409, 19.053], [2.017, 9.477, 22.422], [9.044, -0.156, 18.617], [8.978, 3.92, 20.292], [10.639, 2.83, 20.582], [3.763, 5.635, 22.907], [3.764, 9.512, 24.381], [10.764, 0.388, 22.905], [10.764, 4.265, 24.382], [3.764, 1.821, 24.436], [7.264, 7.071, 24.434], [2.123, 9.23, 20.294], [2.015, 4.226, 22.425], [10.905, 6.689, 19.045], [10.689, 5.395, 20.702], [0.347, 9.646, 15.319], [3.17, 3.408, 14.902], [5.501, 7.712, 18.787], [9.012, 4.226, 22.426], [9.014, 2.971, 24.009], [10.773, 8.092, 20.468], [10.764, 1.823, 24.433], [3.763, 7.071, 24.432], [5.514, 1.5, 22.619], [10.764, 7.074, 24.433], [9.002, 5.178, 18.615], [7.15, 0.958, 16.893], [2.17, 7.71, 18.917], [9.012, 9.476, 22.421], [8.956, 2.472, 18.685], [10.799, 0.103, 20.66], [11.025, 8.32, 17.379], [3.71, 0.147, 20.774], [9.014, 6.751, 22.618], [3.776, 5.322, 20.801], [7.257, 5.338, 20.699], [7.206, 1.3, 19.039], [3.83, 8.084, 20.65], [5.578, 2.521, 18.741], [10.641, 1.364, 19.058], [7.264, 0.386, 22.908], [2.365, 10.346, 18.582], [3.498, 2.712, 17.23], [10.763, 9.514, 24.375], [2.015, 8.222, 24.005], [5.514, 9.473, 22.424], [2.015, 1.503, 22.618], [9.004, 9.154, 20.297], [1.942, 3.916, 20.331], [5.515, 4.224, 22.423], [7.265, 1.821, 24.435], [7.265, 9.512, 24.38], [5.514, 8.219, 24.007], [3.08, 7.927, 14.756], [9.014, 1.502, 22.617], [3.764, 0.386, 22.909], [3.784, 6.561, 19.184], [2.014, 6.751, 22.616], [5.52, 9.18, 20.317], [10.763, 5.637, 22.909], [5.515, 2.97, 24.007], [7.947, 5.381, 14.519], [5.279, 1.961, 14.532], [5.274, 7.703, 15.768], [9.669, 6.604, 15.914], [3.762, 2.821, 20.518], [9.471, 6.444, 13.57], [8.805, 2.708, 15.188], [7.008, 6.099, 17.028], [7.36, 0.098, 20.715], [2.107, 9.575, 16.285], [6.701, 3.52, 16.3], [0.783, 1.09, 17.03], [1.642, 2.609, 16.295], [4.493, 5.267, 10.304], [5.404, 5.11, 18.78], [7.197, 8.688, 16.515], [8.67, 8.401, 14.231], [10.983, 3.915, 16.698], [5.247, 5.707, 15.036], [9.18, 8.827, 16.591], [4.152, 9.209, 16.667], [1.882, 2.386, 18.969], [7.047, 1.767, 15.324], [8.601, 4.826, 16.425], [4.731, 4.374, 16.519], [10.307, 4.51, 13.945], [1.994, 5.253, 18.846], [2.948, 0.836, 15.162]]}, "run_times": ["melt and quench of 2 cells with the learned potential PET-MAD, 64 runs (172 atoms): 2,257 to 5,533 s each on 4 vCPUs (AMD EPYC, Intel Xeon).", "r²SCAN relaxation, 128 runs (172 atoms): 308 to 2,374 s each on 16 vCPUs (AMD EPYC, Intel Xeon).", "HSE06 single point, 4 runs (172 atoms): 555 to 691 s each on 16 vCPUs (AMD EPYC)."]}